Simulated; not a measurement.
{"formula": "Sc6GaAl3", "space_group": "P2_1/m", "property": "relaxed structure and formation energy", "method": {"name": "r²SCAN", "program": "dft", "known_error": "On alloys and other crystals with few anions or none in our tests, it missed measured formation enthalpies by 0.05 eV per atom and volumes by 1.5% on average. Its competing phases and elements may have used any of our builds. Put on one zero, their energies agreed within 0.13 meV per atom in nine of ten, but about one magnetic run in fifty ended in another state."}, "notes": ["A learned potential took the relaxation's first steps, and DFT finished it. No distortion of lower symmetry was looked for, except any that an order of spins or orbitals brings, so the crystal may be unstable against one.", "The hull is built from a list of measured and predicted phases of these elements, in the same method. Most of those were relaxed by a learned potential and then loosely by DFT, which in a few left the potential's cell as it was.", "In our tests the cohesive energies of 22 transition metals missed by 0.4 eV per atom on average, and a compound carries its elements' errors in proportion.", "The states at the Fermi level are averaged over about 0.1 eV.", "A label such as Sc1 counts that element's sites, in the structure's order.", "The formation energy is relative to hcp Sc (ferromagnetic in r²SCAN, unlike the real metal; the moments lower that metal by about 40 meV per Sc atom), α-Ga and fcc Al.", "Our list of phases has no other structure of this formula, so none was compared."], "caution": "Some of these results are doubtful; see the notes after them.", "structure": {"cell": {"a": 8.372, "b": 4.819, "c": 10.568, "beta": 108.31}, "sites": [["Sc", "2e", 0.0384, 0.25, 0.4169], ["Sc", "2e", 0.2559, 0.25, -0.0003], ["Sc", "2e", 0.3612, 0.25, 0.3295], ["Sc", "2e", 0.4002, 0.25, 0.6229], ["Sc", "2e", 0.6587, 0.25, 0.1937], ["Sc", "2e", 0.8385, 0.25, 0.8323], ["Ga", "2e", 0.5431, 0.25, 0.8979], ["Al", "2e", 0.1103, 0.25, 0.7154], ["Al", "2e", 0.7292, 0.25, 0.5306], ["Al", "2e", 0.9729, 0.25, 0.1246]], "relaxed_in": "r²SCAN", "before_relaxation": {"source": "a calculated one from the Alexandria database", "space_group": "P2_1/m", "cell": {"a": 8.384, "b": 4.826, "c": 10.598, "beta": 108.39}, "sites": [["Sc", "2e", 0.039, 0.25, 0.4177], ["Sc", "2e", 0.2547, 0.25, 0.0009], ["Sc", "2e", 0.3598, 0.25, 0.3296], ["Sc", "2e", 0.4012, 0.25, 0.6235], ["Sc", "2e", 0.6595, 0.25, 0.1947], ["Sc", "2e", 0.8382, 0.25, 0.8325], ["Ga", "2e", 0.5422, 0.25, 0.8996], ["Al", "2e", 0.1111, 0.25, 0.7158], ["Al", "2e", 0.7282, 0.25, 0.5296], ["Al", "2e", 0.9726, 0.25, 0.125]]}}, "values": {"formation_energy_eV_per_atom": -0.426, "energy_above_hull_meV_per_atom": 47, "cohesive_energy_eV_per_atom": 4.2, "band_gap_eV": 0.0, "states_at_fermi_level_per_eV_per_atom": 0.65, "unenhanced_sommerfeld_coefficient_mJ_per_K2_per_mol_of_atoms": 1.52, "density_g_per_cm3": 3.45, "volume_Å3_per_atom": 20.24, "magnetic_order": "antiferromagnetic", "kind_of_order_is_decided_in_this_method": false, "net_moment_μB_per_formula_unit": 0.0, "dimensions_of_bonding": 3, "is_polar": false, "nearest_neighbours_Å": {"Sc–Ga": 2.77, "Sc–Al": 2.84, "Sc–Sc": 3.01}, "neighbours": {"Sc1": "7 Al at 2.87 to 3.18 Å and 5 Sc at 3.12 to 3.31 Å [anticuboctahedron]", "Sc2": "4 Al (1 at 2.87, 1 at 3.05 and 2 at 3.10 Å), 3 Ga (1 at 2.93 and 2 at 2.94 Å) and 7 Sc at 3.23 to 3.38 Å", "Sc3": "8 Sc at 3.01 to 3.32 Å and 4 Al (2 at 3.04, 1 at 3.15 and 1 at 3.29 Å)", "Sc4": "1 Ga at 2.77 Å, 4 Al (1 at 2.89, 2 at 2.92 and 1 at 3.20 Å) and 7 Sc (6 at 3.01 to 3.23 and 1 at 3.64 Å) [distorted anticuboctahedron]", "Sc5": "3 Ga (2 at 2.93 and 1 at 2.97 Å), 4 Al (1 at 2.94, 2 at 3.05 and 1 at 3.42 Å) and 7 Sc at 3.23 to 3.38 Å", "Sc6": "1 Ga at 2.77 Å, 5 Al at 2.84 to 3.03 Å and 6 Sc at 3.12 to 3.64 Å", "Ga": "8 Sc at 2.77 to 2.97 Å [cube]", "Al1": "8 Sc at 2.87 to 3.05 Å and 3 Al (2 at 3.14 and 1 at 3.17 Å)", "Al2": "11 Sc at 2.92 to 3.42 Å and 1 Al at 3.17 Å [anticuboctahedron]", "Al3": "9 Sc at 2.84 to 3.29 Å and 2 Al at 3.14 Å"}, "shortest_distances_of_other_pairs_Å": {"Ga–Ga": 3.46, "Ga–Al": 3.53}, "lowest_mixture_of_other_formulas": [{"formula": "Sc2Al", "space_group": "P6_3/mmc", "share_of_atoms": 0.45, "formation_energy_eV_per_atom": -0.376, "structure_is_from": "the Materials Project"}, {"formula": "ScAl", "space_group": "Pbam", "share_of_atoms": 0.3, "formation_energy_eV_per_atom": -0.479, "structure_is_from": "OQMD"}, {"formula": "Sc3Ga2", "space_group": "I4/mcm", "share_of_atoms": 0.25, "formation_energy_eV_per_atom": -0.643, "structure_is_from": "the Materials Project"}], "energy_above_that_mixture_meV_per_atom": 47}, "notes_on_the_results": {"notes": ["The magnetic order is undecided, since the lowest states are too close to rank with confidence. DFT often gives a metal weak moments that the real one lacks, so this one's may not be real."]}, "run_times": {"relaxation_and_ground_state": ["The learned potential PET-MAD, first guess at the structure, which DFT may not use (20 atoms): 17 s on 4 vCPUs (AMD EPYC).", "r²SCAN single point (20 atoms, 24 k-points, spin-polarised): 34 s on 4 vCPUs (AMD EPYC).", "r²SCAN single point, 15 runs: from 10 s (20 atoms, 96 k-points, light settings) to 2.0 min (40 atoms, 120 k-points, spin-polarised) on 16 vCPUs (AMD EPYC), summing to 12 min.", "r²SCAN relaxation (20 atoms, 96 k-points, spin-polarised, 7 steps): 71 s on 16 vCPUs (AMD EPYC).", "r²SCAN single point with band energies (40 atoms, 120 k-points, bands at 116 k-points, spin-polarised): 3.4 min on 16 vCPUs (AMD EPYC).", "Together these used 4.5 vCPU-hours."]}}